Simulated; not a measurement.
{"formula": "Sc5Rh4Pd", "space_group": "P4/mmm", "property": "orbital make-up of the electronic states", "method": {"name": "r²SCAN, with Löwdin's projections of the states", "program": "our DFT code", "known_error": "In our tests on 61 crystals, our DFT code and VASP agreed within 0.05 eV on a centre and 1 point on a share nine times in ten, but another choice of orbitals often changes a share by 10 to 60% of itself, and typically moves a centre by 0.1 eV, or by 0.3 for an early metal's d and 0.7 for a metal's p."}, "notes": ["Our DFT code projects the states on free atoms' orbitals, made orthogonal by Löwdin's method, and our own script averages over energy, so counts and shares are approximate.", "A shell's centre is the mean energy of the middle 80% of its filled states, over all its element's atoms, and its marks are the means around their 10% and 90% points. Its count includes its share of the bonds, so a formally empty shell has one too.", "Energies are from the Fermi level, and states are counted down to −12 eV, or −17 for Sc 3d. A shell may have gaps between its marks, so its centre is a mean and needn't be a level. Weight in a distant band can pull a mark far out, and the centre too.", "Densities of states are of both spins, and are converged to about 5%, except beside narrow peaks and in dips. Those at the Fermi level are averaged over about 0.1 eV, so beside a steep edge they take in its tail.", "The rest of the states lies in shells that aren't named, such as most elements' outer s, or in no orbital, as between the atoms. Most metals' empty p shells aren't projected on, so their neighbours' counts and shares take in part of that weight.", "The d shell of Sc is wide enough to take in part of the neighbours' states, so its weight in the filled states and at the Fermi level can be too high."], "values": {"filled_shells": {"Sc 3d": {"electrons_per_atom": 1.8, "centre_eV": -2.74, "lower_mark_eV": -4.4, "upper_mark_eV": -0.7}, "Rh 4d": {"electrons_per_atom": 8.4, "centre_eV": -2.99, "lower_mark_eV": -4.2, "upper_mark_eV": -1.8}, "Pd 4d": {"electrons_per_atom": 9.3, "centre_eV": -3.83, "lower_mark_eV": -4.7, "upper_mark_eV": -2.6}}, "states_at_the_fermi_level_per_eV_per_atom": 0.43, "mean_states_per_eV_per_atom_in_ranges_from_the_fermi_level": {"−1.5 to 0 eV": 0.37, "−0.3 to 0 eV": 0.37, "0 to 0.3 eV": 0.56, "0 to 1.5 eV": 0.88}, "shares_at_the_fermi_level_percent": {"Sc 3d": 38, "Rh 4d": 30, "Pd 4d": 6, "the rest": 26}, "states_at_the_fermi_level_per_eV_per_atom_of_its_element": {"Sc 3d": 0.33, "Rh 4d": 0.32, "Pd 4d": 0.27}}, "structure": {"cell": {"a": 3.212, "c": 16.289}, "sites": [["Sc", "1a", 0, 0, 0], ["Sc", "2g", 0, 0, 0.198], ["Sc", "2g", 0, 0, 0.3961], ["Rh", "2h", 0.5, 0.5, 0.0993], ["Rh", "2h", 0.5, 0.5, 0.2985], ["Pd", "1d", 0.5, 0.5, 0.5]], "relaxed_in": "r²SCAN", "starting_structure": "a calculated one from the Open Quantum Materials Database"}, "ground_state": {"method": "r²SCAN", "program": "our DFT code", "energy_above_hull_meV_per_atom": 6, "magnetic_order": "none"}, "notes_on_the_results": {"notes": ["Within 1.5 eV of the Fermi level the density of states, per eV and atom and averaged over about 0.1 eV, is highest (1.45) at the upper end of that range. Within 1.5 eV of the Fermi level it is lowest (0.24) at −0.45 eV."]}, "run_times": {"this_property": ["Our DFT code, r²SCAN single point with density of states (10 atoms, 363 k-points, 1,600-point k-mesh for the density of states): 18 s on 16 vCPUs (AMD EPYC)."]}}